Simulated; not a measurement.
{"formula": "Ag2HgSnTe2S2", "space_group": "C2", "property": "point defect", "of": {"defect": "Te vacancy"}, "method": {"name": "r²SCAN+rVV10 supercell at one k-point, searched from several starting structures in PBEsol, corrected for its size, and set against HSE06's band edges", "program": "VASP 6.6.1, with our DFT code for the band edges and the permittivity, and pydefect 0.10.1 for the correction", "known_error": "Seven anion vacancies' levels were 0.6 eV from measured ones on average; formation energies were 0.5 eV off for Schottky and Frenkel pairs, nearly all in halides, and a like calculation of neutral oxygen vacancies was 0.8 eV off."}, "notes": ["The remaining notes are on the crystal's structure and ground state.", "The ground state's two gaps alone don't show whether spin–orbit coupling has inverted the bands.", "r²SCAN+rVV10 puts Cu's and Ag's filled d levels too high, so such a compound's gap is typically 0.6 to 1.1 eV too narrow, and can close."], "caution": "Some of these results are doubtful; see the notes after them.", "structure": {"cell": {"a": 13.695, "b": 6.025, "c": 6.037, "beta": 115.1}, "sites": [["Ag", "4c", 0.247, 0, 0.3164], ["Hg", "2a", 0, 0.5451, 0], ["Sn", "2b", 0, 0.0584, 0.5], ["Te", "4c", 0.1405, 0.7852, 0.8666], ["S", "4c", 0.1143, 0.2687, 0.3588]], "relaxed_in": "r²SCAN+rVV10", "starting_structure": "a calculated one from the Open Quantum Materials Database"}, "values": {"host_band_gap_eV": 0.65, "stable_charges": [0], "further_charges_may_be_stable": true, "transition_levels": [], "formation_energy_with_fermi_level_at_valence_band_top_eV": {"0": 1.11}, "formation_energy_with_fermi_level_in_mid_gap_eV": 1.11, "growth_for_these_energies": {"favours_the_defect": "most", "chemical_potentials_from_elements_at_0_K_eV": {"Te": -0.24}, "in_equilibrium_with": ["the phases into which the crystal would decompose, in its place", "elemental Ag", "solid Ag₂Te from the Materials Project"]}, "opposite_growth": {"chemical_potentials_from_elements_at_0_K_eV": {"Te": 0.0}, "in_equilibrium_with": ["the phases into which the crystal would decompose, in its place", "elemental Te"], "adds_to_formation_energy_eV": 0.24}}, "ground_state": {"method": "r²SCAN+rVV10", "program": "our DFT code", "energy_above_hull_meV_per_atom": 59, "magnetic_order": "none"}, "notes_on_the_results": {"notes": ["Charges from +2 to 0 were calculated, in a supercell of 48 atoms whose images lie 11.4 Å apart. There, at one mean-value k-point, away from Γ, VASP relaxed six defect structures with PBEsol, and then, with r²SCAN+rVV10, the best at each charge that the defect held. A relaxation stops, often at its first step in the second functional, once it is predicted to gain under 4 meV more in the first or 8 meV in the second, and that gain is counted. One that runs out of steps may have up to 50 meV left. The size correction (after Kumagai and Oba) uses a static permittivity of 13.5 to 17.2 by axis, from our DFT code's perturbation theory with r²SCAN. That functional gives this crystal a direct gap of only 0.26 eV, so the permittivity is a rough one, from a coarse k-mesh that avoids the points of high symmetry.", "Aligned by the mean electrostatic potential, HSE06's valence-band top lies 0.30 eV below r²SCAN+rVV10's, and its conduction-band bottom 0.14 eV above r²SCAN+rVV10's, whose gap is 0.21 eV with the supercell's settings. These values leave out spin–orbit coupling, which narrows the ground state's gap by 0.07 eV. Unless it is said below, a deep level stays put while those edges move, so its depth changes by that edge's shift.", "The defect is neutral at every Fermi level, with no level in the gap.", "At a charge of 0, its nearest Sn (at first 2.77 Å away) moves about 0.7 Å inwards, its nearest Hg (at first 2.79 Å away) moves about 0.8 Å outwards, and its 2 nearest Ag (at first 2.80 to 2.83 Å away) move by 0.1 to 0.6 Å outwards.", "These energies put the crystal 59 meV per atom above its competing phases of other formulas, so it is taken as level with them, which narrows the chemical potentials' range or fixes them.", "No run was made at a negative charge, since the search stops where PBEsol shows no level of the defect's own for more electrons, so such a state isn't ruled out.", "No growth is in equilibrium with so unstable a crystal. Its own atoms' chemical potentials are on average 0.06 eV higher than those that are used, and one element's may be many times that, which would shift the formation energies, but not the levels."]}, "run_times": {"this_property": ["Our DFT code, r²SCAN single point, 2 runs (8 atoms): 6 s (48 k-points) and 18 s (200 k-points) on 4 vCPUs (AMD EPYC).", "Our DFT code, r²SCAN single point with band energies (8 atoms, 96 k-points, bands at 194 k-points): 19 s on 16 vCPUs (AMD EPYC).", "Our DFT code, r²SCAN single point with band energies, 3 runs (8 atoms, 96 k-points): from 13 s (bands at 6 k-points) to 19 s (bands at 16 k-points) on 4 vCPUs (AMD EPYC), summing to 48 s.", "Our DFT code, HSE06 single point with band energies, 2 runs (8 atoms, 75 k-points): 2.7 min (bands at 5 k-points) and 2.9 min (bands at 2 k-points) on 16 vCPUs.", "Our DFT code, HSE06 single point (8 atoms, 75 k-points): 60 s on 16 vCPUs (AMD EPYC).", "Our DFT code, r²SCAN single point with band energies (8 atoms, 75 k-points, bands at 4 k-points): 10 s on 4 vCPUs (AMD EPYC 9R45).", "Our DFT code, r²SCAN DFPT permittivity and Born charges with their ground state (8 atoms, 48 k-points): 8.1 min on 4 vCPUs (Intel Xeon 6975P-C).", "Our DFT code, r²SCAN DFPT Γ-point phonons with their ground state (8 atoms, 48 k-points): 46 min on 4 vCPUs (AMD EPYC).", "pydefect, finite-size charge corrections, 4 runs: 2 s each on 4 vCPUs, summing to 8 s.", "Its runs, timed or not, include those on the perfect crystal, and any on an element, but not those behind its hull of competing phases."]}}